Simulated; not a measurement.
{"formula": "Sr2YbMoO6", "space_group": "P2_1/c", "property": "core-level shift in X-ray photoemission", "of": {"line": "Sr 3d", "reference": "strontium, in space group 225"}, "method": {"name": "r²SCAN without a U or spin–orbit coupling, with a core electron taken out of one atom in a supercell of 40 atoms, and the valence electrons relaxed (ΔSCF). Our own script subtracts the reference crystal's result", "program": "VASP 6.6.1", "known_error": "Our only tests on magnets were ten lines of Fe, Co, Ni, NiO, Co₃Sn₂S₂, CuBi₂O₄ and VN (to which r²SCAN gives moments), of which divalent Cu's lay 1.5 eV below the measured one, and the others from 0.7 below to 0.4 above, while in ionic oxides without moments most lines were about 1 eV too high."}, "notes": ["A positive shift is a higher binding energy than the reference's. The initial-state part is from the level's depth in the ground state, and the screening part is positive where the hole is screened less well than in the reference. Satellites, vibrations and surfaces are left out.", "The level's depth is from the crystal's own cell, and the screening part from two runs of the supercell with the same settings, with the hole and without. There the hole's atom is a species of its own, and the others may have softer PAW files.", "The reference was calculated at its measured structure.", "The remaining notes are on the crystal's structure and ground state.", "r²SCAN binds trivalent Yb too weakly, by about 0.6 eV for each Yb atom beyond its usual error, and divalent YbCl₂ by 0.4, in our tests against measurement. It also puts Yb's filled 4f levels too high, which narrows the gap of a compound of divalent Yb or closes it.", "Beside the open 4f shell of trivalent Ce, Eu or Yb, the gap in r²SCAN+U usually opens at the 4f levels, and was 4 to 8 times too narrow in our tests on five oxides.", "r²SCAN+U can choose the wrong magnetic order, or give one to a crystal that really has none."], "caution": "Some of these results are doubtful; see the notes after them.", "values": {"binding_energy_shift_eV": null, "counted_from": "the Fermi level", "reference_counted_from": "the Fermi level"}, "structure": {"cell": {"a": 5.761, "b": 5.788, "c": 9.974, "beta": 124.74}, "sites": [["Sr", "4e", 0.2569, 0.0343, 0.752], ["Yb", "2a", 0, 0, 0], ["Mo", "2d", 0.5, 0, 0.5], ["O", "4e", 0.1894, 0.0174, 0.2632], ["O", "4e", 0.2681, 0.694, 0.0354], ["O", "4e", 0.3421, 0.2229, 0.0401]], "relaxed_in": "r²SCAN+U (U = 2.7 eV on Mo)", "starting_structure": "a calculated one from the Open Quantum Materials Database"}, "ground_state": {"method": "r²SCAN+U", "program": "our DFT code", "energy_above_hull_meV_per_atom": 0, "magnetic_order": "ferrimagnetic"}, "notes_on_the_results": {"notes": ["Without any hole, VASP's electrons ended with other moments or a much narrower gap, and so not in the crystal's own state. These numbers are that other state's, and aren't counted as this crystal's values.", "These are the figures that aren't counted. Sr: 133.24 eV, which is 0.96 lower than in strontium: −1.99 from the level's depth in the ground state, and +1.03 from the screening of the hole.", "The spins were started in the crystal's ferrimagnetic order, but without its U. The reference, strontium, is calculated with no moments allowed, so any shift includes what the moments themselves do.", "With Yb's 4f electrons held in the core, the supercell has too few states at the Fermi level to take the hole's electron, so it is left charged, with no correction for that. The energies may be too low by up to about 1 eV.", "Its ground state has a gap, but any that it has in VASP's r²SCAN is too narrow to be told from none on this mesh, so it is treated as a metal.", "The f states of Yb are treated as ordinary bands, without spin–orbit coupling or a correction for their correlation. If they lie at the Fermi level, both the hole's screening and the energy, which is counted from there, are less sure than usual. This treatment puts Yb's 4f level so high that some semiconductors with Yb come out as metals. For the hole's screening alone, Yb is taken as divalent, with its 4f electrons held in the core.", "The remaining notes are on the crystal's structure and ground state.", "A further run with spin–orbit coupling ended with markedly other moments than the ground state's, which may or may not be the coupling's doing."]}, "run_times": {"this_property": ["VASP, r²SCAN ground state with its core levels, 2 runs: 19 s (1 atom, 16×16×16 k-mesh) and 4.5 h (20 atoms, 192 k-points, spin-polarised) on 16 vCPUs (AMD EPYC).", "VASP, r²SCAN ΔSCF core-level binding energy from a ground state and a core-hole run, 3 runs: from 13 min (27 atoms, 16 k-points) to 15 min (40 atoms, 45 k-points, spin-polarised) on 16 vCPUs, summing to 42 min.", "Together these used 83 vCPU-hours.", "Its runs, timed or not, include those on its reference."]}}